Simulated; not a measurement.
{"formula": "Sr3Ge2P4", "space_group": "P2_1/c", "property": "band gap", "method": {"name": "HSE06, without phonons or spin–orbit coupling, but for the values that name the coupling", "program": "dft", "known_error": "In our tests on 150 semiconductors to which it gave 1 to 4 eV, HSE06 missed the measured gap by 0.3 eV on average, and was up to about 1 eV too narrow in ionic ones."}, "notes": ["HSE06's band edges were sought on its k-mesh, at points where the ground state's bands lie at or near their edges, and where its own levels pointed to a narrower gap. So a place that symmetry doesn't fix is usually taken from those bands, and is only rough.", "Coordinates of k are in the reciprocal axes of the conventional cell."], "structure": {"cell": {"a": 7.447, "b": 18.101, "c": 7.25, "beta": 112.02}, "sites": [["Sr", "4e", 0.2163, 0.1845, 0.0108], ["Sr", "4e", 0.2566, 0.0645, 0.5118], ["Sr", "4e", 0.261, 0.5581, 0.5051], ["Ge", "4e", 0.212, 0.6274, 0.0263], ["Ge", "4e", 0.3138, 0.7411, 0.9088], ["P", "4e", 0.0105, 0.5604, 0.7577], ["P", "4e", 0.048, 0.6853, 0.2187], ["P", "4e", 0.4904, 0.5685, 0.2374], ["P", "4e", 0.4959, 0.7006, 0.718]], "relaxed_in": "r²SCAN+rVV10", "starting_structure": "a measured one from the Crystallography Open Database"}, "values": {"band_gap_eV": 1.5, "gap_type": "indirect", "valence_top_at": "Γ", "conduction_bottom_at": "near k = (0.49, 0, −0.47)", "least_direct_gap_eV": 1.56, "least_direct_gap_at": "Γ", "band_gap_with_spin_orbit_eV": 1.5}, "ground_state": {"method": "r²SCAN+rVV10", "program": "dft", "energy_above_hull_meV_per_atom": 0, "band_gap_eV": 1.12, "magnetic_order": "none"}, "notes_on_the_results": {"notes": ["Spin–orbit coupling doesn't change the gap in r²SCAN on this structure, and so is taken not to change HSE06's."]}, "run_times": {"this_property": ["HSE06 single point with band energies (36 atoms, 10 k-points, bands at 5 k-points): 62 s on 32 vCPUs (AMD EPYC).", "r²SCAN single point (36 atoms, 12 k-points): 24 s on 4 vCPUs (AMD EPYC).", "r²SCAN single point (36 atoms, 40 k-points): 27 s on 16 vCPUs (AMD EPYC).", "r²SCAN single point with band energies, 5 runs (36 atoms, 12 k-points): from 13 s (bands at 10 k-points) to 33 s (bands at 42 k-points) on 16 vCPUs (AMD EPYC), summing to 1.7 min.", "r²SCAN+SOC single point with band energies (36 atoms, 12 k-points, with a search for the band edges over many further k-points): 43 s on 16 vCPUs (AMD EPYC).", "Together these used 80 vCPU-minutes.", "Of these, the runs added for a study of the band edges with spin–orbit coupling (methods run: r²SCAN, r²SCAN+SOC) used 47 vCPU-minutes.", "A calculation may also rest on runs that weren't added for it."]}}